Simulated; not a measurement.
{"formula": "CsTbZnS3", "space_group": "Cmcm", "property": "relaxed structure and formation energy", "method": {"name": "r²SCAN+rVV10", "program": "our DFT code"}, "notes": ["A learned potential took the relaxation's first steps, and DFT finished it. No distortion of lower symmetry was looked for, except any that an order of spins or orbitals brings, so the crystal may be unstable against one.", "The hull is built from a list of measured and predicted phases of these elements, in the same method. Most of those were relaxed by a learned potential and then loosely by DFT, which in a few left the potential's cell as it was.", "A label such as S1 counts that element's sites, in the structure's order.", "The formation energy is relative to bcc Cs, hcp Tb (taken without spin, though weak 5d moments would lower that metal by about 20 meV per atom in r²SCAN with 4f frozen), hcp Zn and orthorhombic S₈.", "Our list of phases has no other structure of this formula, so none was compared.", "Tb is calculated as trivalent, with its 4f electrons held in the core, so their moment and levels are left out. Its PAW file is pslibrary's, regenerated with an added f projector that was set by agreement with VASP.", "Holding 4f in the core leaves false steps in formation energy from one lanthanide to the next. The energy above the hull mostly cancels these steps. A frozen 4f shell overstates the lanthanides' contraction. In our r²SCAN tests against measured cells, insulators' volumes were typically 2% too large with Pr or Nd and 1 to 2% too small with Dy to Tm, against 0.5% too large with Y, La or Lu.", "The gap in r²SCAN+rVV10 is usually too narrow, but the 4f levels that are left out, above all Pr's and Tb's, can really lie inside a wide gap, and make the real one narrower still."], "structure": {"cell": {"a": 3.998, "b": 15.266, "c": 10.55}, "sites": [["Cs", "4c", 0, 0.2612, 0.25], ["Tb", "4a", 0, 0, 0], ["Zn", "4c", 0, 0.5413, 0.25], ["S", "4c", 0, 0.9498, 0.25], ["S", "8f", 0, 0.3836, 0.5611]], "relaxed_in": "r²SCAN+rVV10", "before_relaxation": {"source": "a calculated one, made by putting other elements into a structure from the Materials Project or the Crystallography Open Database and relaxing it with the learned potential PET-OMat", "space_group": "Cmcm", "cell": {"a": 4.058, "b": 15.68, "c": 10.685}, "sites": [["Cs", "4c", 0, 0.2596, 0.25], ["Tb", "4a", 0, 0, 0], ["Zn", "4c", 0, 0.538, 0.25], ["S", "4c", 0, 0.9483, 0.25], ["S", "8f", 0, 0.3874, 0.5625]]}}, "values": {"formation_energy_eV_per_atom": -1.792, "energy_above_hull_meV_per_atom": 0, "band_gap_eV": 2.95, "gap_is_direct": false, "least_direct_gap_eV": 3.03, "density_g_per_cm3": 4.68, "volume_Å3_per_atom": 26.83, "magnetic_order_without_4f_moments": "none", "dimensions_of_bonding": 3, "is_polar": false, "nearest_neighbours_Å": {"Zn–S": 2.3, "Tb–S": 2.75, "Cs–S": 3.5}, "neighbours": {"Cs": "8 S (2 at 3.50, 4 at 3.58 and 2 at 3.78 Å)", "Tb": "6 S at 2.75 Å [TbS₆ octahedron, angles 87 to 93°]", "Zn": "4 S (2 at 2.30 and 2 at 2.44 Å) [ZnS₄ tetrahedron, angles 107 to 120°]", "S1": "2 Zn at 2.44 Å (110° apart), 2 Tb at 2.75 Å and 2 Cs at 3.50 Å", "S2": "1 Zn at 2.30 Å, 2 Tb at 2.75 Å and 3 Cs (2 at 3.58 and 1 at 3.78 Å)"}, "shortest_distances_of_other_pairs_Å": {"Tb–Zn": 3.37, "Cs–Zn": 3.91, "Cs–Cs": 4.0, "Tb–Tb": 4.0, "Zn–Zn": 4.0}, "lowest_mixture_of_other_formulas": [{"formula": "CsTbS2", "space_group": "P6_3/mmc", "share_of_atoms": 0.667, "formation_energy_eV_per_atom": -2.178, "structure_is_from": "the Materials Project"}, {"formula": "ZnS", "space_group": "F-43m", "share_of_atoms": 0.333, "formation_energy_eV_per_atom": -0.973, "structure_is_from": "the Materials Project"}], "energy_above_that_mixture_meV_per_atom": -15}, "notes_on_the_results": {"notes": ["Through its 6 S, Tb shares edges with 2 Tb and 4 Zn, and corners with 2 Tb (Tb–S–Tb 148°). Through its 4 S, Zn shares edges with 4 Tb, and corners with 2 Zn (Zn–S–Zn 110°). That count leaves out Cs.", "No moments survive from a start with parallel spins.", "The band gap is indirect, from Γ to the zone-boundary point k = (0, 1, 0). The least direct gap lies at the zone-boundary point k = (0, 1, 0). Here k is in the reciprocal axes of the conventional cell."], "on_the_method": {"known_error": "On compounds with a large volume per atom in our tests, it missed measured formation enthalpies by 0.06 eV per atom and volumes by 1.7% on average. Its competing phases and elements may have used any of our builds. Put on one zero, their energies agreed within 0.13 meV per atom in nine of ten, but about one magnetic run in fifty ended in another state."}}, "run_times": {"relaxation_and_ground_state": ["The learned potential PET-OMat, first guess at the structure, which DFT may not use (12 atoms): 7 s on 4 vCPUs (Intel Xeon).", "Our DFT code, r²SCAN+rVV10 single point, 2 runs (12 atoms): 15 s (120 k-points) and 19 s (48 k-points, spin-polarised) on 4 vCPUs (Intel Xeon).", "Our DFT code, r²SCAN+rVV10 relaxation (12 atoms, 48 k-points, 6 steps): 9 s on 16 vCPUs (Intel Xeon).", "Our DFT code, r²SCAN+rVV10 single point with band energies (12 atoms, 48 k-points, bands at 66 k-points): 12 s on 16 vCPUs (Intel Xeon).", "Our DFT code, r²SCAN+rVV10 single point with band energies (12 atoms, 48 k-points, bands at 17 k-points): 22 s on 4 vCPUs (Intel Xeon).", "Together these used 9.8 vCPU-minutes."]}}